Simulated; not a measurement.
{"formula": "CsCr3Te5", "space_group": "C2/m", "property": "relaxed structure and formation energy", "method": {"name": "r²SCAN+rVV10", "program": "dft"}, "notes": ["A learned potential took the relaxation's first steps, and DFT finished it. No distortion of lower symmetry was looked for, except any that an order of spins or orbitals brings, so the crystal may be unstable against one.", "The values with spin–orbit coupling rest on a further run, with no atom moved and the spins started along c. All the others leave it out.", "The hull is built from a list of measured and predicted phases of these elements, in the same method. Most of those were relaxed by a learned potential and then loosely by DFT, which in a few left the potential's cell as it was.", "In our tests the cohesive energies of 22 transition metals missed by 0.4 eV per atom on average, and a compound carries its elements' errors in proportion.", "The states at the Fermi level are averaged over about 0.1 eV.", "A label such as Cr1 counts that element's sites, in the structure's order.", "The formation energy is relative to bcc Cs, antiferromagnetic bcc Cr and trigonal Te.", "Our list of phases has no other structure of this formula, so none was compared.", "r²SCAN+rVV10 can give a metal moments that are too large, or that the real one lacks, and can choose the wrong order.", "r²SCAN's large moments on Cr made several metals' volumes over 5% too large in our tests."], "caution": "Some of these results are doubtful; see the notes after them.", "structure": {"cell": {"a": 21.813, "b": 4.029, "c": 13.905, "beta": 122.34}, "sites": [["Cs", "4i", 0.2466, 0, 0.3416], ["Cr", "2a", 0, 0, 0], ["Cr", "2c", 0, 0, 0.5], ["Cr", "4i", 0.3361, 0, 0.1124], ["Cr", "4i", 0.4888, 0, 0.734], ["Te", "4i", 0.0765, 0, 0.8941], ["Te", "4i", 0.09, 0, 0.4139], ["Te", "4i", 0.2465, 0, 0.884], ["Te", "4i", 0.4203, 0, 0.8505], ["Te", "4i", 0.4223, 0, 0.3496]], "relaxed_in": "r²SCAN+rVV10", "before_relaxation": {"source": "a guess, made by putting other elements into another crystal's structure, and relaxing or resizing it with learned potentials", "space_group": "C2/m", "cell": {"a": 22.064, "b": 4.071, "c": 14.067, "beta": 122.99}, "sites": [["Cs", "4i", 0.2471, 0, 0.3383], ["Cr", "2a", 0, 0, 0], ["Cr", "2c", 0, 0, 0.5], ["Cr", "4i", 0.3368, 0, 0.112], ["Cr", "4i", 0.489, 0, 0.7343], ["Te", "4i", 0.0759, 0, 0.8942], ["Te", "4i", 0.0889, 0, 0.4138], ["Te", "4i", 0.2446, 0, 0.8849], ["Te", "4i", 0.4211, 0, 0.8497], ["Te", "4i", 0.4235, 0, 0.3496]]}}, "values": {"formation_energy_eV_per_atom": -0.646, "energy_above_hull_meV_per_atom": 0, "cohesive_energy_eV_per_atom": 3.37, "band_gap_eV": 0.0, "states_at_fermi_level_per_eV_per_atom": 0.18, "unenhanced_sommerfeld_coefficient_mJ_per_K2_per_mol_of_atoms": 0.42, "density_g_per_cm3": 5.96, "volume_Å3_per_atom": 28.68, "magnetic_order": "ferromagnetic", "kind_of_order_is_decided_in_this_method": false, "net_moment_μB_per_formula_unit": 9.0, "formation_energy_with_spin_orbit_eV_per_atom": -0.641, "band_gap_with_spin_orbit_eV": 0.0, "states_at_fermi_level_with_spin_orbit_per_eV_per_atom": 0.21, "dimensions_of_bonding": 3, "is_polar": false, "nearest_neighbours_Å": {"Cr–Te": 2.7, "Cs–Te": 3.75}, "neighbours": {"Cs": "8 Te at 3.75 to 4.04 Å and 2 Cs at 4.03 Å", "Cr1, Cr2, Cr3 and Cr4": "6 Te at 2.70 to 2.85 Å [CrTe₆ octahedron, angles 84 to 97°]", "Te1": "5 Cr (1 at 2.75, 2 at 2.81 and 2 at 2.85 Å)", "Te2": "3 Cr (2 at 2.73 and 1 at 2.79 Å) and 3 Cs (2 at 3.92 and 1 at 4.04 Å)", "Te3": "3 Cr (1 at 2.70 and 2 at 2.72 Å) and 2 Cs at 3.80 Å", "Te4": "3 Cr (1 at 2.73 and 2 at 2.75 Å) and 2 Cs at 3.75 Å", "Te5": "4 Cr (3 at 2.74 and 1 at 2.79 Å) and 1 Cs at 3.78 Å"}, "shortest_distances_of_other_pairs_Å": {"Cr–Cr": 3.23}, "lowest_mixture_of_other_formulas": [{"formula": "CsCr5Te8", "space_group": "C2/m", "share_of_atoms": 0.778, "formation_energy_eV_per_atom": -0.591, "structure_is_from": "the Materials Project"}, {"formula": "CsCrTe2", "space_group": "R3m", "share_of_atoms": 0.222, "formation_energy_eV_per_atom": -0.803, "structure_is_from": "Alexandria"}], "energy_above_that_mixture_meV_per_atom": -8}, "notes_on_the_results": {"notes": ["Through their 6 Te, Cr1 and Cr2 each share edges with 6 Cr, and corners with 4 Cr (Cr–Te–Cr 129 to 131°). Through its 6 Te, Cr3 shares a face with 1 Cr, edges with 4 Cr, and corners with 6 Cr (Cr–Te–Cr 129 to 132°). Through its 6 Te, Cr4 shares a face with 1 Cr, edges with 6 Cr, and corners with 2 Cr (Cr–Te–Cr 132°). That count leaves out Cs.", "The relaxed crystal is itself among the listed phases, one built by analogy with a form of RbCr₃S₅.", "The magnetic order is undecided, since the lowest states are too close to rank with confidence.", "The gap depends on the order: in r²SCAN+rVV10 and on the same k-points, another state, with a net moment of 3.0 μB per formula unit, has a gap of 0.26 eV.", "It has no gap, as the valence and conduction bands overlap, by at least 0.32 eV.", "With spin–orbit coupling it has no gap, as the valence and conduction bands, of both spins together, overlap by at least 0.53 eV. Without it there is none, as they overlap by at least 0.32 eV. The two overlaps come from different k-points, so a change in them needn't all be the coupling's."], "on_the_method": {"known_error": "On compounds with a large volume per atom in our tests, it missed measured formation enthalpies by 0.06 eV per atom and volumes by 1.7% on average. Its competing phases and elements may have used any of our builds. Put on one zero, their energies agreed within 0.13 meV per atom in nine of ten, but about one magnetic run in fifty ended in another state."}}, "run_times": {"relaxation_and_ground_state": ["The learned potential PET-OMat, first guess at the structure, which DFT may not use (18 atoms): 7 s on 4 vCPUs (Intel Xeon).", "r²SCAN+rVV10 single point, 37 runs (spin-polarised): from 17 s (18 atoms, 81 k-points, light settings) to 6.3 min (72 atoms, 48 k-points) on 16 vCPUs, summing to 28 min.", "r²SCAN+rVV10 relaxation, 3 runs (spin-polarised): from 59 s (18 atoms, 81 k-points, 5 steps) to 5.5 min (72 atoms, 27 k-points, 6 steps) on 16 vCPUs (Intel Xeon), summing to 7.5 min.", "r²SCAN+rVV10 single point with band energies, 4 runs (18 atoms, 192 k-points, spin-polarised): from 30 s (bands at 15 k-points) to 1.8 min (bands at 147 k-points) on 16 vCPUs, summing to 4.5 min.", "r²SCAN+rVV10 single point with density of states (18 atoms, 48 k-points, 384-point k-mesh for the density of states, spin-polarised): 45 s on 16 vCPUs (Intel Xeon).", "r²SCAN+rVV10+SOC single point with density of states (18 atoms, 48 k-points, 384-point k-mesh for the density of states): 91 s on 16 vCPUs (AMD EPYC).", "r²SCAN+rVV10+SOC single point with band energies (18 atoms, 48 k-points, bands at 14 k-points): 84 s on 16 vCPUs (Intel Xeon).", "Together these used 12 vCPU-hours."]}}